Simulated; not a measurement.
{"material": "amorphous Ta₅₈La₄₂ oxide", "family": "amorphous high-κ oxides", "design": {"base": "Ta", "second": "La", "second_percent": 42, "third": null, "third_percent": 0, "fourth": null, "fourth_percent": 0, "nitrogen": 0}, "nominal_atomic_percent": {"La": 13.64, "O": 67.53, "Ta": 18.83}, "method": "One cell of this glass, which learned potentials quenched from the melt and DFT then relaxed. One cell's values scatter about the glass's. Springs kept the hot anions from pairing. So fast a quench leaves more disorder than a real glass has, and the composition may really crystallise or unmix. VASP then calculated the cells in r²SCAN+rVV10 at one k-point, without spin. A cell counts as relaxed if no force is over 0.15 eV/Å. A learned potential proposes how the ions follow a strain or a field, and directions in which it slides are pinned. That can leave one cell's modulus a fifth too high. The moduli are Voigt's averages, an upper bound. Neighbours are counted within 1.32 times the cation's usual distance to its three nearest anions, and their means are over the cations. The mean bond length averages each kind of bond's median. The formation energy is from the elements' crystals and molecules, whose runs had their own cutoff and k-meshes, with no correction. The electrons' responses are plain r²SCAN's. The spectrum is of independent electrons on a finer mesh, with the empty bands raised by HSE06's shift. Tauc's line is fitted where α is 30,000 to 200,000 per cm, and no gap is given where it ends well below the cells' lowest transitions. The index is at 633 nm, from ε∞ in a finite field, with that spectrum's dispersion.", "check_against_measurements": {"summary": "Against measurements on dense films and bulk glasses of oxides and oxynitrides, this method's mean error, and its root-mean-square error in a change, were: density 1% low and 5% (45 cases); Young's modulus 18% low and 21% (29 cases); index 1% high and 3% (34 cases); dielectric constant κ 3% low and 37% (76 cases); Tauc gap 13% low and 23% (31 cases, and 1 with no value). Over amorphous materials of all sorts, they were 1% high and 2% for 50 bond lengths, and 1% high and 13% for 53 coordination numbers. No formation energy or thermal conductivity was compared.", "properties": {"density": {"bar": "met", "least_change_taken_as_resolved": "12%"}, "Young's modulus": {"bar": "missed, with an error in a change of 21% (23% among films), against a bar of 11% and 64% for predicting no change", "least_change_taken_as_resolved": "26%"}, "refractive index": {"bar": "missed, with an error in a change of 4.1% among films, against a bar of 3.5% and 19% for predicting no change", "least_change_taken_as_resolved": "7%"}, "dielectric constant κ": {"bar": "missed, with an error in a change of 37% (45% among films), against a bar of 15% and 90% for predicting no change", "least_change_taken_as_resolved": "57%"}, "Tauc gap": {"bar": "missed, with an error in a change of 23%, against a bar of 9% and 39% for predicting no change", "least_change_taken_as_resolved": "26%"}, "mean bond length": {"bar": "missed, with an error in a change of 2.7% among films, against a bar of 2% and 22% for predicting no change", "least_change_taken_as_resolved": "4%"}, "mean coordination number": {"bar": "missed, with an error in a change of 13% (15% among films), against a bar of 10% and 69% for predicting no change", "least_change_taken_as_resolved": "17%"}}}, "known_limit": "In the comparison with measurements, five of nine films with much La or Zr had a calculated κ of 1.6 to 1.8 times the measured one, though two of LaLuO₃ had a third too little. So a rise in κ that comes from adding either may not be real.", "atoms_in_the_cell": {"La": 14, "O": 66, "Ta": 18}, "density_g_per_cm3": 7.414, "youngs_modulus_gpa": 86.186, "mean_coordination": 6.594, "mean_bond_length_angstrom": 2.243, "formation_energy_ev_per_atom": -3.421, "bulk_modulus_gpa": 89.269, "shear_modulus_gpa": 32.181, "failures": [], "structure_from_the_learned_potential": {"cubic_cell_side_angstrom": 11.294, "positions_angstrom": {"La": [[1.268, 6.575, 10.372], [9.834, 5.691, 7.67], [6.238, 7.634, 7.535], [3.13, 7.979, 5.245], [6.214, 0.495, 9.973], [9.121, 8.79, 5.139], [8.85, 1.313, 7.3], [6.733, 10.343, 2.433], [1.509, 11.124, 10.692], [3.362, 1.747, 7.702], [8.645, 3.857, 4.497], [7.093, 3.626, 1.147], [2.968, 0.227, 3.57], [3.525, 4.776, 3.262]], "O": [[11.004, 1.556, 10.559], [2.589, 8.898, 2.83], [3.589, 1.583, 10.115], [11.14, 1.5, 6.914], [8.746, 10.657, 3.65], [6.706, 2.325, 8.454], [6.067, 3.65, 5.484], [5.06, 9.201, 5.918], [2.237, 5.758, 5.575], [1.727, 11.234, 8.393], [10.459, 7.58, 9.484], [1.128, 5.881, 8.085], [8.539, 11.285, 9.255], [3.575, 6.887, 0.601], [8.545, 2.199, 11.058], [5.54, 1.588, 0.874], [8.108, 5.718, 2.882], [10.408, 10.113, 10.589], [7.542, 10.054, 6.561], [4.595, 6.922, 3.754], [8.523, 7.314, 0.637], [3.983, 6.711, 7.142], [9.419, 4.593, 0.721], [7.581, 8.649, 9.679], [1.368, 6.839, 3.477], [10.703, 10.657, 5.259], [3.228, 5.353, 9.501], [5.469, 6.932, 9.801], [5.287, 11.098, 7.987], [4.626, 1.28, 5.926], [1.445, 3.808, 4.147], [0.858, 1.288, 3.672], [7.234, 2.32, 3.206], [5.808, 4.773, 3.039], [2.587, 1.201, 1.275], [7.043, 6.39, 5.479], [4.38, 10.35, 1.997], [5.559, 0.031, 4.159], [5.744, 8.608, 0.831], [10.858, 4.168, 5.818], [10.168, 7.843, 2.948], [7.182, 8.248, 3.428], [6.298, 5.847, 0.567], [7.158, 1.206, 5.748], [3.48, 4.189, 0.959], [10.566, 10.017, 7.76], [1.865, 9.764, 5.888], [10.653, 6.792, 5.638], [7.707, 10.918, 0.404], [1.579, 8.803, 0.566], [10.523, 5.103, 3.255], [8.806, 7.917, 7.508], [0.599, 4.371, 10.815], [3.594, 9.876, 10.767], [8.334, 3.681, 6.739], [4.495, 4.013, 7.613], [9.787, 3.805, 9.054], [1.999, 3.481, 6.845], [0.256, 10.088, 2.757], [0.107, 6.771, 1.101], [10.036, 1.97, 4.557], [4.201, 2.4, 3.399], [10.008, 0.688, 1.638], [5.333, 3.754, 10.676], [7.058, 5.463, 8.186], [1.959, 1.042, 5.82]], "Ta": [[3.871, 2.304, 0.503], [5.79, 2.057, 4.445], [10.348, 3.385, 10.713], [6.453, 6.53, 3.74], [3.663, 8.911, 1.028], [0.764, 8.32, 2.296], [2.783, 5.199, 7.429], [0.665, 2.463, 5.306], [10.398, 0.278, 3.489], [0.423, 5.568, 4.686], [6.826, 7.544, 11.091], [9.466, 9.052, 8.988], [5.893, 10.897, 6.199], [4.532, 5.456, 10.854], [9.343, 0.376, 11.134], [6.461, 3.87, 7.436], [0.736, 10.945, 6.778], [9.665, 6.281, 1.839]]}}, "structure_relaxed_by_dft": {"cubic_cell_side_angstrom": 11.191, "positions_angstrom": {"La": [[1.235, 6.563, 10.245], [9.688, 5.663, 7.623], [6.151, 7.626, 7.517], [3.14, 7.936, 5.214], [6.141, 0.429, 9.894], [8.985, 8.7, 5.095], [8.777, 1.249, 7.158], [6.656, 10.321, 2.416], [1.572, 10.973, 10.596], [3.356, 1.756, 7.719], [8.535, 3.813, 4.453], [7.066, 3.541, 1.089], [2.832, 0.105, 3.538], [3.387, 4.881, 3.06]], "O": [[10.974, 1.49, 10.477], [2.585, 8.812, 2.8], [3.584, 1.463, 10.124], [11.094, 1.451, 6.922], [8.633, 10.587, 3.642], [6.622, 2.26, 8.359], [6.008, 3.69, 5.414], [5.11, 9.141, 5.803], [2.223, 5.746, 5.538], [1.83, 11.043, 8.292], [10.283, 7.463, 9.427], [1.08, 5.881, 7.992], [8.549, 11.076, 9.143], [3.54, 6.692, 0.739], [8.476, 2.132, 10.866], [5.567, 1.441, 0.892], [7.991, 5.636, 2.814], [10.358, 9.964, 10.554], [7.511, 10.127, 6.581], [4.544, 6.936, 3.67], [8.472, 7.223, 0.574], [3.951, 6.712, 7.12], [9.358, 4.51, 0.711], [7.422, 8.622, 9.574], [1.362, 6.795, 3.453], [10.568, 10.562, 5.257], [3.163, 5.293, 9.413], [5.324, 6.899, 9.752], [5.152, 11.011, 7.898], [4.618, 1.429, 5.909], [1.44, 3.824, 4.114], [0.834, 1.338, 3.666], [7.149, 2.308, 3.137], [5.679, 4.737, 2.974], [2.477, 1.075, 1.278], [6.996, 6.349, 5.45], [4.324, 10.283, 1.922], [5.379, 0.109, 4.11], [5.714, 8.442, 0.956], [10.755, 4.162, 5.823], [10.058, 7.799, 2.9], [7.152, 8.185, 3.4], [6.265, 5.723, 0.493], [7.088, 1.256, 5.589], [3.358, 4.07, 0.875], [10.599, 9.822, 7.718], [1.893, 9.768, 5.626], [10.525, 6.791, 5.599], [7.66, 10.728, 0.382], [1.605, 8.705, 0.536], [10.402, 5.061, 3.247], [8.663, 7.891, 7.432], [0.639, 4.342, 10.716], [3.667, 9.642, 10.595], [8.263, 3.667, 6.693], [4.452, 4.011, 7.555], [9.768, 3.738, 8.929], [1.964, 3.466, 6.799], [0.287, 10.052, 2.74], [0.132, 6.69, 1.103], [9.932, 1.952, 4.623], [4.127, 2.402, 3.127], [9.868, 0.757, 1.661], [5.261, 3.608, 10.619], [7.0, 5.418, 8.202], [2.001, 1.072, 5.788]], "Ta": [[3.857, 2.179, 0.65], [5.639, 2.145, 4.324], [10.312, 3.322, 10.596], [6.387, 6.478, 3.703], [3.68, 8.768, 1.024], [0.751, 8.25, 2.268], [2.757, 5.19, 7.38], [0.701, 2.488, 5.315], [10.294, 0.307, 3.487], [0.407, 5.545, 4.68], [6.75, 7.465, 10.979], [9.352, 8.997, 8.901], [5.834, 10.898, 6.119], [4.474, 5.332, 10.781], [9.298, 0.332, 11.04], [6.413, 3.841, 7.382], [0.78, 10.844, 6.706], [9.57, 6.21, 1.806]]}}, "run_times": ["melt and quench on the learned potential PET-MAD-S 1.6, 4 runs (98 to 99 atoms): 5,166 to 6,455 s each on 4 vCPUs (Intel Xeon).", "r²SCAN+rVV10 relaxation in VASP, 6 runs (98 to 99 atoms): 537 to 20,572 s each on 16 vCPUs (AMD EPYC, Intel Xeon).", "r²SCAN response to a field in VASP, 4 runs (98 to 99 atoms): 1,926 to 3,980 s each on 16 vCPUs (AMD EPYC).", "r²SCAN+rVV10 force constants in VASP, 4 runs (98 to 99 atoms): 919 to 1,114 s each on 16 vCPUs (AMD EPYC, Intel Xeon).", "r²SCAN+rVV10 elastic constants in VASP, 6 runs (98 to 99 atoms): 1,177 to 3,956 s each on 16 vCPUs (AMD EPYC, Intel Xeon).", "HSE06 levels in VASP, 4 runs (98 to 99 atoms): 301 to 461 s each on 16 vCPUs (AMD EPYC).", "r²SCAN optical spectrum in VASP, 4 runs (98 to 99 atoms): 917 to 1,857 s each on 16 vCPUs (AMD EPYC, Intel Xeon).", "melt and quench on the learned potential PET-MAD-S 1.6 (with VASP's single points, to correct its pressure), 2 runs (98 atoms): 5,837 to 5,846 s each on 4 vCPUs (AMD EPYC)."]}